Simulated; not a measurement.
{"molecule": "Hf(OiPr)4", "what": "The cross section and rate for the ionisation of tetraisopropoxohafnium by electrons, with its polarisability, in the gas", "formula": "C12H28HfO4", "ligands": {"OiPr": "isopropoxo"}, "about": "Each species is calculated as one molecule in vacuum, in its lowest form found. Molecules are chosen to fill series, and some have never been made.", "series": ["The ions of M(OiPr)4, in the gas", "The ions of HfX4, in the gas", "The ions of HfCl₄₋ₙ(OiPr)ₙ, in the gas", "The ions of Hf(NMe2)₄₋ₙ(OiPr)ₙ, in the gas", "The ions of Hf(OiPr)ₙ, in the gas"], "method": {"structure": "The lowest form found of the neutral, a singlet, from starts that the learned potential OrbMol-v2 proposed. It was relaxed in ωB97X-D3(BJ), in PySCF.", "cross_section": "The binary-encounter-Bethe (BEB) model of Kim and Rudd (Phys. Rev. A 50, 3954), a formula with no fitted constant, on the binding and kinetic energies of Hartree–Fock orbitals from PySCF 2.15.1. Those are in def2-TZVP. The level with the largest share (93%) of the orbital that ωB97X-D3(BJ)'s ion lacks is moved to ωB97M-V's vertical ionisation energy, as is any that lies above that, and the others keep Hartree–Fock's energies, which are often too deep. The rates depend strongly on those levels, so they're rougher than the peak. It's the total over all the ions that a collision gives, but leaves out excitation followed by autoionisation. Orbitals of like energies are listed together. Atoms beyond Ne have that basis uncontracted, and SBKJC core potentials, after Huo and Kim (Chem. Phys. Lett. 319, 576). Ionisation from those cores is left out.", "on_G₀W₀'s_levels": "The same sum, on ωB97X-D3(BJ)'s orbitals in that basis, with their binding energies from PySCF's G₀W₀ (density-fitted, by analytic continuation), and with no level moved. Each estimates a band of the photoelectron spectrum, without spin–orbit coupling, though beyond about 20 eV a real band often breaks up into satellites. Levels that DFT puts deeper than 40 eV only keep DFT's energies, and are marked so. A level's make-up is Löwdin's, in the free atoms' orbitals.", "dipole_and_polarisability": "ωB97M-V without its VV10 term, in PySCF, with all electrons in x2c-TZVPPall and diffuse functions. The polarisability is the electronic part alone, from the dipole in small static fields."}, "checks_against_measurements": ["On 1 measured peak cross section of a transition metal's compound, BEB on Hartree–Fock's levels is off by 0.30 Å² (2.0%), but that is too few to judge. BEB on G₀W₀'s levels is off by 9.7%.", "The rates, and the cross sections away from the peak, aren't checked.", "On 23 measured first photoelectron bands of transition metals' compounds (mostly closed shells), G₀W₀ is off by a mean of 0.25 eV (2.6%) and at most 0.7 eV, which passes the limit of 5% that was set beforehand. Their deeper levels aren't checked.", "On 16 measured polarisabilities (of hydrides, halides, three metallocenes and OsO4), ωB97M-V is off by a mean of 0.31 Å³ (3.6%), which passes the limit of 6% that was set beforehand, as do its trends. It had no case like this one, so this counts as unchecked."], "vertical_ionisation_energy_eV": {"ωB97M-V": 9.37, "PBE0-D3(BJ)": 8.71, "r²SCAN-D4": 8.21, "B2GP-PLYP-D3(BJ)": 9.19}, "Hartree–Fock_orbitals_[binding_eV,kinetic_eV,electrons]": [[11.2, 53.3, 6, "moved to the ionisation energy"], [11.7, 48.5, 6], [12.0, 43.8, 4], [13.6, 34.6, 8], [13.9, 35.8, 8], [14.5, 28.8, 4], [14.5, 33.6, 12], [16.1, 35.5, 8], [16.6, 35.8, 8], [17.6, 34.1, 8], [21.4, 40.8, 8], [25.3, 35.1, 8], [27.8, 41.5, 8], [35.3, 68.8, 8], [45.0, 43.3, 6], [81.2, 33.1, 2], [305.6, 436.0, 24], [558.3, 794.4, 8]], "BEB_cross_section_Å²": {"10 eV": 0.205, "12 eV": 0.954, "15 eV": 3.73, "20 eV": 12.2, "30 eV": 25.7, "50 eV": 37.7, "70 eV": 41.0, "100 eV": 40.7, "200 eV": 33.1, "500 eV": 19.8, "1000 eV": 12.1}, "its_peak": {"eV": 80, "Å²": 41.3}, "BEB_rate_coefficient_for_Maxwellian_electrons_m³_per_s": {"kT = 2 eV": {"value": 6.7e-16, "with_the_methods'_highest_and_lowest_ionisation_energies": [6.7e-16, 1.1e-15]}, "kT = 3 eV": {"value": 6e-15, "with_the_methods'_highest_and_lowest_ionisation_energies": [6e-15, 7.9e-15]}, "kT = 5 eV": {"value": 4.4e-14, "with_the_methods'_highest_and_lowest_ionisation_energies": [4.4e-14, 5e-14]}, "kT = 10 eV": {"value": 2.5e-13, "with_the_methods'_highest_and_lowest_ionisation_energies": [2.5e-13, 2.7e-13]}}, "on_G₀W₀'s_levels": {"G₀W₀_levels_[binding_eV,kinetic_eV,electrons,make-up]": [[9.7, 58.1, 6, "70% O 2p"], [10.2, 53.3, 4, "61% O 2p, 22% C 2p"], [10.4, 49.4, 2, "53% O 2p, 24% C 2p"], [10.7, 46.5, 4, "40% O 2p, 30% C 2p"], [12.6, 34.7, 8, "55% C 2p, 32% H 1s"], [12.8, 35.2, 8, "44% C 2p, 33% H 1s"], [13.5, 36.5, 8, "48% C 2p, 28% H 1s"], [13.7, 29.7, 8, "57% C 2p, 35% H 1s"], [14.6, 34.0, 8, "60% C 2p"], [15.3, 35.1, 8, "56% C 2p"], [16.1, 34.5, 8, "50% C 2p, 23% O 2p"], [19.0, 42.2, 6, "27% H 1s, 26% C 2s"], [19.2, 41.2, 2, "26% C 2s, 25% H 1s"], [22.3, 35.9, 8, "48% C 2s, 33% H 1s"], [24.1, 43.4, 8, "50% C 2s, 22% H 1s"], [29.7, 68.4, 8, "59% O 2s"], [40.7, 43.0, 6, "94% Hf 5p", "DFT's"], [72.7, 33.5, 2, "97% Hf 5s", "DFT's"], [279.7, 435.5, 24, "99% C 1s", "DFT's"], [522.1, 793.8, 8, "100% O 1s", "DFT's"]], "BEB_cross_section_Å²": {"10 eV": 0.0954, "12 eV": 1.39, "15 eV": 5.66, "20 eV": 16.1, "30 eV": 31.2, "50 eV": 44.0, "70 eV": 47.1, "100 eV": 46.2, "200 eV": 37.1, "500 eV": 22.0, "1000 eV": 13.4}, "its_peak": {"eV": 77, "Å²": 47.2}, "BEB_rate_coefficient_for_Maxwellian_electrons_m³_per_s": {"kT = 2 eV": 9.1e-16, "kT = 3 eV": 8.1e-15, "kT = 5 eV": 5.7e-14, "kT = 10 eV": 3.1e-13}, "agreement": "Its first level, at 9.65 eV, is 3% above ωB97M-V's vertical ionisation energy without its spin–orbit shift. Its peak is 14% above that on Hartree–Fock's levels, and its rate at kT = 3 eV is 36% above theirs."}, "in_ωB97M-V": {"dipole_moment_D": 0.25, "mean_polarisability_Å³": 30.9}, "atoms_in_ωB97X-D3(BJ)_Å": "Hf 0.000 0.000 0.000; C 1.569 -0.745 -3.416; C 0.904 -1.818 -2.557; C 1.913 -2.817 -1.998; O 0.200 -1.212 -1.500; H 2.091 -1.190 -4.278; H 2.304 -0.185 -2.814; H 0.816 -0.035 -3.793; H 0.170 -2.366 -3.179; H 2.659 -2.291 -1.379; H 2.442 -3.344 -2.808; H 1.405 -3.564 -1.369; C 2.684 0.640 2.767; C 2.946 0.786 1.270; C 3.984 -0.212 0.765; O 1.746 0.620 0.558; H 1.930 1.371 3.098; H 3.606 0.803 3.349; H 2.304 -0.371 2.988; H 3.317 1.810 1.074; H 4.131 -0.095 -0.320; H 3.645 -1.243 0.960; H 4.954 -0.064 1.266; C -0.894 -1.038 3.850; C -1.708 -1.151 2.564; C -2.876 -0.169 2.532; O -0.872 -0.938 1.455; H -0.484 -0.019 3.951; H -0.052 -1.747 3.834; H -1.516 -1.254 4.733; H -2.110 -2.181 2.491; H -2.502 0.866 2.599; H -3.437 -0.269 1.590; H -3.568 -0.345 3.371; C -3.376 2.013 -0.959; C -1.925 2.317 -1.318; C -1.633 2.081 -2.797; O -1.068 1.526 -0.532; H -3.547 2.172 0.117; H -3.613 0.962 -1.195; H -4.068 2.660 -1.522; H -1.717 3.378 -1.080; H -0.579 2.309 -3.021; H -2.269 2.715 -3.435; H -1.820 1.025 -3.055", "run_times": ["ωB97X-D3(BJ) relaxations of a neutral species, with its vibrations, and its single points in four functionals and with spin–orbit coupling, and its ions at that structure, its Hartree–Fock orbitals and its dipole in small fields, in PySCF (45 atoms): 6,801 s on 32 vCPUs (AMD EPYC).", "ωB97X-D3(BJ) single points of a neutral and its cation, with the neutral's Hartree–Fock orbitals and G0W0 levels, in PySCF (45 atoms): 2,617 s on 60 vCPUs (AMD EPYC)."]}